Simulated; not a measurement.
{"formula": "GdAgTe2", "space_group": "P-42_1m", "property": "relaxed structure and formation energy", "method": {"name": "r²SCAN+rVV10", "program": "dft"}, "notes": ["A learned potential took the relaxation's first steps, and DFT finished it. No distortion of lower symmetry was looked for, except any that an order of spins or orbitals brings, so the crystal may be unstable against one.", "The values with spin–orbit coupling rest on a further run, with no atom moved and the spins started along c. All the others leave it out.", "The hull is built from a list of measured and predicted phases of these elements, in the same method. Most of those were relaxed by a learned potential and then loosely by DFT, which in a few left the potential's cell as it was.", "In our tests the cohesive energies of 22 transition metals missed by 0.4 eV per atom on average, and a compound carries its elements' errors in proportion.", "Its gap is called direct or indirect in the zone of the magnetic cell, which is twice as large as the crystal's primitive cell and folds its bands.", "Without spin–orbit coupling, a narrow gap in r²SCAN+rVV10 of a compound of Sb, Te, Hg or Tl can be too wide as well as too narrow.", "r²SCAN+rVV10 can choose the wrong magnetic order, or give one to a crystal that really has none."], "values": {"formation_energy_eV_per_atom": -1.059, "energy_above_hull_meV_per_atom": 1, "cohesive_energy_eV_per_atom": 4.18, "band_gap_eV": 1.1, "gap_is_direct": true, "least_direct_gap_eV": 1.1, "density_g_per_cm3": 7.25, "volume_Å3_per_atom": 29.81, "magnetic_order": "antiferromagnetic", "kind_of_order_is_decided_in_this_method": true, "net_moment_μB_per_formula_unit": 0.0, "formation_energy_with_spin_orbit_eV_per_atom": -1.052, "band_gap_with_spin_orbit_eV": 1.1, "dimensions_of_bonding": 3, "is_polar": false, "nearest_neighbours_Å": {"Ag–Te": 2.9, "Gd–Te": 3.03}, "neighbours": {"Ag": "4 Te at 2.90 Å [AgTe₄ tetrahedron, angles 102 to 125°]", "Gd": "6 Te (2 at 3.03, 2 at 3.06 and 2 at 3.16 Å) [GdTe₆ octahedron, angles 81 to 97°]", "Te": "2 Ag at 2.90 Å and 3 Gd (1 at 3.03, 1 at 3.06 and 1 at 3.16 Å)"}, "shortest_distances_of_other_pairs_Å": {"Ag–Gd": 3.69}, "lowest_mixture_of_other_formulas": [{"formula": "Gd2Te3", "space_group": "Pnma", "share_of_atoms": 0.625, "formation_energy_eV_per_atom": -1.648, "structure_is_from": "the Materials Project"}, {"formula": "Ag2Te", "space_group": "P2_1/c", "share_of_atoms": 0.375, "formation_energy_eV_per_atom": -0.081, "structure_is_from": "the Materials Project"}], "energy_above_that_mixture_meV_per_atom": 1}, "measured": ["Measured on AgGdTe2 (tetragonal, AgGdTe2 type): density 7.02 g/cm³ (X-ray)."], "structure": {"cell": {"a": 7.147, "c": 4.668}, "sites": [["Ag", "2a", 0, 0, 0], ["Gd", "2c", 0, 0.5, 0.1997], ["Te", "4e", 0.2029, 0.7029, 0.7136]], "relaxed_in": "r²SCAN+rVV10", "before_relaxation": {"source": "a calculated one, made by putting other elements into a structure from the Materials Project or the Crystallography Open Database and relaxing it with the learned potential PET-OMat", "space_group": "P-42_1m", "cell": {"a": 7.226, "c": 4.735}, "sites": [["Ag", "2a", 0, 0, 0], ["Gd", "2c", 0, 0.5, 0.207], ["Te", "4e", 0.2019, 0.7019, 0.7201]]}}, "notes_on_the_results": {"notes": ["Through its 4 Te, Ag shares edges with 4 Gd, and corners with 4 Ag (Ag–Te–Ag 121°) and 4 Gd. Through its 6 Te, Gd shares edges with 4 Ag and 2 Gd, and corners with 4 Ag and 8 Gd (Gd–Te–Gd 124 to 138°).", "The formation energy is relative to fcc Ag, ferromagnetic hcp Gd and trigonal Te.", "Another structure of this formula, one built by analogy in space group P-3m1, lies 6 meV per atom above the crystal.", "The relaxed crystal is itself among the listed phases, one built by analogy with a form of TbAgTe₂."], "on_the_method": {"known_error": "On compounds with a large volume per atom in our tests, it missed measured formation enthalpies by 0.06 eV per atom and volumes by 1.7% on average. Its competing phases and elements may have used any of our builds. Put on one zero, their energies agreed within 0.13 meV per atom in nine of ten, but about one magnetic run in fifty ended in another state."}}, "run_times": {"relaxation_and_ground_state": ["r²SCAN+rVV10 single point, 11 runs (spin-polarised): from 10 s (8 atoms, 48 k-points) to 74 s (8 atoms, 192 k-points) on 4 vCPUs, summing to 7.0 min.", "r²SCAN+rVV10 single point, 5 runs (16 atoms, spin-polarised): from 11 s (45 k-points, light settings) to 48 s (90 k-points) on 16 vCPUs, summing to 1.8 min.", "r²SCAN+rVV10 relaxation (8 atoms, 48 k-points, spin-polarised, 5 steps): 49 s on 4 vCPUs (Intel Xeon).", "r²SCAN+rVV10 relaxation (8 atoms, 72 k-points, spin-polarised, 2 steps): 12 s on 16 vCPUs (Intel Xeon).", "r²SCAN+rVV10 single point with band energies, 5 runs (16 atoms, spin-polarised): from 31 s (16 k-points, bands at 12 k-points) to 67 s (90 k-points, bands at 10 k-points) on 16 vCPUs, summing to 4.0 min.", "r²SCAN+rVV10+SOC single point with band energies (16 atoms, 16 k-points, bands at 12 k-points): 31 s on 16 vCPUs (AMD EPYC).", "Together these used 2.3 vCPU-hours."]}}